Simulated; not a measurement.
{"formula": "Ca3NiSi2", "space_group": "Pnma", "property": "band gap", "method": {"name": "HSE06, without phonons or spin–orbit coupling", "program": "dft", "known_error": "In our tests HSE06 closed several narrow gaps, of up to 0.3 eV, and an optical one of 0.75 eV. A zero can also be false where the real crystal has a lower symmetry."}, "values": {"band_gap_eV": 0.0}, "structure": {"cell": {"a": 11.464, "b": 4.167, "c": 11.928}, "sites": [["Ca", "4c", 0.0677, 0.25, 0.1176], ["Ca", "4c", 0.1962, 0.25, 0.7982], ["Ca", "4c", 0.3873, 0.25, 0.0529], ["Ni", "4c", 0.127, 0.25, 0.3581], ["Si", "4c", 0.2881, 0.25, 0.4755], ["Si", "4c", 0.4508, 0.25, 0.8119]], "relaxed_in": "r²SCAN", "starting_structure": "a calculated one from the Alexandria database"}, "ground_state": {"method": "r²SCAN", "program": "dft", "energy_above_hull_meV_per_atom": 92, "band_gap_eV": 0.0, "magnetic_order": "none"}, "run_times": {"this_property": ["HSE06 single point with band energies (24 atoms, 32 k-points, bands at 6 k-points): 79 s on 32 vCPUs (Intel Xeon)."]}}